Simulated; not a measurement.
{"formula": "LaRhO3", "space_group": "Pnma", "property": "relaxed structure and ground state", "method": {"name": "r²SCAN", "program": "dft", "in_general": "The crystal is relaxed with density functional theory in a plane-wave PAW code, using r²SCAN, a meta-GGA functional, with spin. DFT starts from a learned potential's guess (PET-MAD or PET-OMat) where that lies near the starting structure, and from the starting structure too where the guess goes far. A few collinear magnetic orders are tried wherever a moment survives, and the relaxation keeps the starting symmetry unless such an order lowers it. All this is at 0 K, for perfectly ordered crystals, without zero-point energy, spin–orbit coupling, a Hubbard U or long-range dispersion forces."}, "structure": {"cell": {"a": 5.751, "b": 7.904, "c": 5.516}, "sites": [["La", "4c", 0.0616, 0.25, 0.4843], ["Rh", "4a", 0, 0, 0], ["O", "4c", 0.4759, 0.25, 0.5966], ["O", "8d", 0.2004, 0.5493, 0.6951]], "relaxed_in": "r²SCAN", "starting_structure": "a measured one from the Crystallography Open Database", "before_relaxation": {"space_group": "Pnma", "cell": {"a": 5.7, "b": 7.897, "c": 5.524}, "sites": [["La", "4c", 0.057, 0.25, 0.486], ["Rh", "4a", 0, 0, 0], ["O", "4c", 0.4796, 0.25, 0.5918], ["O", "8d", 0.2022, 0.5475, 0.697]]}}, "values": {"volume_Å3_per_atom": 12.54, "density_g_per_cm3": 7.68, "formation_energy_eV_per_atom": -2.389, "cohesive_energy_eV_per_atom": 5.97, "band_gap_eV": 0.84, "least_direct_gap_eV": 0.84, "magnetic_order": "none"}, "measured": ["Measured at 294 K: a = 5.700 Å, b = 7.897 Å and c = 5.524 Å (Macquart et al., Crystal Growth & Design, 2006; COD 4511446). The relaxed volume is 0.8% larger. In the measured cell, the relaxed fractional coordinates put every atom within 0.04 Å of its measured place."], "notes_on_the_results": {"notes": ["Relaxed LaRhO₃: space group Pnma, 20 atoms in the primitive cell, 12.54 Å³ per atom, 7.68 g/cm³", "Neighbours: La has 8 O at 2.36 to 2.75 Å [1 more O at 3.24 Å]. Rh has 6 O (2 at 2.05, 2 at 2.07 and 2 at 2.08 Å) [RhO₆ octahedron]. O1 has 2 Rh at 2.05 Å (149° apart) and 2 La at 2.36 and 2.46 Å. O2 has 2 Rh at 2.07 and 2.08 Å (148° apart) and 3 La (1 at 2.40, 1 at 2.63 and 1 at 2.75 Å). The shortest La–Rh distance is 3.20 Å, La–La 3.87 Å and Rh–Rh 3.95 Å.", "Formation energy: −2.389 eV per atom, from double hcp La (space group P6_3/mmc), fcc Rh (space group Fm-3m) and O₂ molecules.", "Magnetism: no moments survive from a start with parallel spins.", "Band gap (r²SCAN): 0.84 eV, direct, at Γ."]}, "run_times": {"this_calculation": ["r²SCAN single point, 3 runs (20 atoms): from 15 s (36 k-points, spin-polarised) to 25 s (192 k-points) on 4 vCPUs (AMD EPYC), summing to 62 s.", "r²SCAN relaxation (20 atoms, 72 k-points, 5 steps): 9 s on 16 vCPUs (AMD EPYC).", "r²SCAN single point with band energies (20 atoms, 96 k-points, bands at 116 k-points): 16 s on 16 vCPUs (AMD EPYC).", "r²SCAN single point with band energies (20 atoms, 96 k-points, bands at 5 k-points): 21 s on 4 vCPUs (Intel Xeon).", "Together these used 12 vCPU-minutes."]}}